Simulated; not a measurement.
{"formula": "YBO2Se", "space_group": "Cmc2_1", "property": "pair of antisites", "of": {"defect": "B and Y on each other's sites", "ends_as": "another defect, in which an exchanged atom lies far from the site that it was given", "charge": 0}, "method": {"name": "r²SCAN supercell, relaxed in a fixed cell", "program": "dft", "known_error": "It wasn't checked against measurement; in our tests larger cells changed it by up to 0.52 eV, and may change it by more where the two atoms aren't neighbours or leave their sites."}, "notes": ["Two nearby atoms of unlike elements, from among B and Y, were exchanged in a supercell of 60 atoms that repeats every 10.1 Å, and all atoms were relaxed in the fixed cell.", "Only the neutral defect was calculated, though in a crystal with a gap a charged one may cost less.", "The remaining notes are on the crystal's structure and ground state.", "The gap in r²SCAN is typically 20 to 30% too narrow, by our tests."], "caution": "Some of these results are doubtful; see the notes after them.", "structure": {"cell": {"a": 5.635, "b": 16.49, "c": 4.18}, "sites": [["Y", "4a", 0, 0.1805, 0], ["B", "4a", 0, 0.0403, 0.4118], ["O", "4a", 0, 0.0315, 0.0808], ["O", "4a", 0, 0.116, 0.5155], ["Se", "4a", 0, 0.31, 0.5076]], "relaxed_in": "r²SCAN", "starting_structure": "a calculated one from the Open Quantum Materials Database"}, "values": {"energy_to_exchange_two_nearby_atoms_eV": 4.64}, "ground_state": {"method": "r²SCAN", "program": "dft", "energy_above_hull_meV_per_atom": 0, "magnetic_order": "none"}, "notes_on_the_results": {"notes": ["The pair is B–Y (2.88 Å), whose exchange takes 4.64 eV.", "The exchanged Y ends 1.7 Å and the exchanged B ends 1.7 Å from the site that it was given, so the energy is that of what the swap turns into, and not of a plain pair of antisites. The distances that shorten by 0.4 Å or more, to under 3.6 Å, are 1 B–O from 2.40 to 1.33 Å, 1 Se–Y from 4.11 to 2.81 Å, 1 B–Se from 2.82 to 2.02 Å, 1 Se–Y from 4.50 to 3.07 Å, 1 B–Se from 3.01 to 2.03 Å, 2 B–Y from 4.19 to 3.03 Å and 5 more, which may include new bonds. In all, 2 B, 1 Y and 1 O move by 0.8 to 1.9 Å.", "The crystal's gap in r²SCAN is 2.77 eV, and the swap leaves no level deep in it, and no free electrons or holes. Its filled levels lie up to about 0.1 eV above the valence band.", "A learned potential (PET-OMat) gave DFT its first guess. It also pushed the atoms around this pair to look for other minima, and the lowest that it reached in that way led DFT to the form that counts."]}, "run_times": {"this_property": ["The learned potential PET-OMat, relaxations of a supercell with an antisite pair (60 atoms, 1 defect position): 2.5 min on 16 vCPUs (AMD EPYC).", "r²SCAN relaxation in a fixed cell, 2 runs (60 atoms, 8 k-points): 25 s (6 steps) and 36 s (8 steps) on 16 vCPUs (AMD EPYC).", "r²SCAN single point, 3 runs (60 atoms): from 30 s to 34 s (both of those: 8 k-points, spin-polarised) on 16 vCPUs (AMD EPYC), summing to 94 s.", "r²SCAN single point, 2 runs (10 atoms): 11 s (48 k-points) and 15 s (108 k-points) on 4 vCPUs (AMD EPYC).", "Together these used 83 vCPU-minutes.", "Its runs, timed or not, include those on the perfect crystal."]}}